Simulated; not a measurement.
{"series": "Capture at the levels of Be_C–Be_C in diamond", "what_changes": "the charge", "about": "These values are gathered from the members' own records, and the series may have further members that aren't given here. A pair of members is compared in the methods that have both. The methods disagree on it if two put it in opposite orders, each by more than any stated margin, and it's otherwise too close to tell if one is within that margin. Signs are counted likewise. A percentage is null where the mean size is within the margin. Agreement between methods doesn't show that they're right.", "quantities": [{"quantity": "the level above the valence band, in eV", "methods_and_checks": ["DFT, in supercells of 120 to 224 sites, with the screened hybrid HSE06, r²SCAN with 1/ε∞ of exact exchange (DD-r²SCAN), the middle-range hybrid HISS and plain r²SCAN. Each has its own band edges and its own curves, along the line between the two charges' minima. A small v is a vacancy. HSE06's levels passed their lab check, missing 55 measured ones, mostly in Si, Ge and GaN, by 0.13 eV on average (10% of the gap), while HISS's and r²SCAN's failed it. HSE06's differences within a host missed by 0.14 eV, nearly their own mean size, its only three in oxides were about 0.4 eV too shallow, and no gate oxide or silicon nitride was checked."], "members": [{"member": "(+1/0)", "note": "It's outside the gap in r²SCAN.", "HSE06": 0.19, "DD-r²SCAN": 0.25, "HISS": 0.28, "r²SCAN": -0.03}, {"member": "(0/-1)", "note": "Its own record has further notes.", "HSE06": 1.19, "DD-r²SCAN": 1.31, "HISS": 1.39, "r²SCAN": 0.81}, {"member": "(-1/-2)", "note": "Its own record has further notes.", "HSE06": 1.74, "DD-r²SCAN": 1.84, "HISS": 1.9, "r²SCAN": 1.42}], "agreement": {"margin": 0.03, "all methods": {"on_each_member's_sign": {"agree": 2, "disagree": 0, "too_close_to_tell": 1}, "on_each_pair's_order": {"agree": 3, "disagree": 0}}, "DD-r²SCAN against HSE06": {"on_each_member's_sign": {"agree": 3, "disagree": 0}, "on_each_pair's_order": {"agree": 3, "disagree": 0}, "mean_difference": 0.0933, "mean_absolute_difference_as_percent_of_the_mean_size": 9.0, "mean_absolute_difference_in_changes_between_members_as_percent_of_their_mean_size": 3.9}, "HISS against HSE06": {"on_each_member's_sign": {"agree": 3, "disagree": 0}, "on_each_pair's_order": {"agree": 3, "disagree": 0}, "mean_difference": 0.15, "mean_absolute_difference_as_percent_of_the_mean_size": 14.4, "mean_absolute_difference_in_changes_between_members_as_percent_of_their_mean_size": 7.1}, "r²SCAN against HSE06": {"on_each_member's_sign": {"agree": 2, "disagree": 0, "too_close_to_tell": 1}, "on_each_pair's_order": {"agree": 3, "disagree": 0}, "mean_difference": -0.307, "mean_absolute_difference_as_percent_of_the_mean_size": 29.5, "mean_absolute_difference_in_changes_between_members_as_percent_of_their_mean_size": 10.3}}}, {"quantity": "the mean of the two charges' relaxation energies, in eV", "methods_and_checks": ["DFT, in supercells of 120 to 224 sites, with the screened hybrid HSE06, r²SCAN with 1/ε∞ of exact exchange (DD-r²SCAN), the middle-range hybrid HISS and plain r²SCAN. Each has its own band edges and its own curves, along the line between the two charges' minima. A small v is a vacancy. These missed their lab check: 20 in HSE06, mostly in GaN, were too large by 0.17 eV on average (53% of their mean), as an offset and not a factor, though changes within a host were good to 28%."], "members": [{"member": "(+1/0)", "HSE06": 0.21, "DD-r²SCAN": 0.18, "HISS": 0.29, "r²SCAN": 0.07}, {"member": "(0/-1)", "note": "Its own record has further notes.", "HSE06": 0.43, "DD-r²SCAN": 0.46, "HISS": 0.6, "r²SCAN": 0.27}, {"member": "(-1/-2)", "note": "Its own record has further notes.", "HSE06": 0.32, "DD-r²SCAN": 0.34, "HISS": 0.47, "r²SCAN": 0.16}], "agreement": {"margin": 0.03, "all methods": {"on_each_member's_sign": {"agree": 3, "disagree": 0}, "on_each_pair's_order": {"agree": 3, "disagree": 0}}, "DD-r²SCAN against HSE06": {"on_each_member's_sign": {"agree": 3, "disagree": 0}, "on_each_pair's_order": {"agree": 3, "disagree": 0}, "mean_difference": 0.00667, "mean_absolute_difference_as_percent_of_the_mean_size": 8.3, "mean_absolute_difference_in_changes_between_members_as_percent_of_their_mean_size": 27.3}, "HISS against HSE06": {"on_each_member's_sign": {"agree": 3, "disagree": 0}, "on_each_pair's_order": {"agree": 3, "disagree": 0}, "mean_difference": 0.133, "mean_absolute_difference_as_percent_of_the_mean_size": 41.7, "mean_absolute_difference_in_changes_between_members_as_percent_of_their_mean_size": 40.9}, "r²SCAN against HSE06": {"on_each_member's_sign": {"agree": 3, "disagree": 0}, "on_each_pair's_order": {"agree": 3, "disagree": 0}, "mean_difference": -0.153, "mean_absolute_difference_as_percent_of_the_mean_size": 47.9, "mean_absolute_difference_in_changes_between_members_as_percent_of_their_mean_size": 9.1}}}]}